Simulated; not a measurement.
{"formula": "CrSn2F6", "space_group": "C2/c", "property": "Mössbauer parameters", "of": {"nucleus": "119Sn"}, "method": {"name": "r²SCAN+rVV10", "program": "dft", "known_error": "In our tests its isomer shifts missed 27 measured ones by 0.12 mm/s on average, and its splittings were typically a quarter off, and too large for tin(II)."}, "notes": ["The parameters are for atoms at rest. Velocities are for the γ ray of 23.87 keV. They are calculated without the U, on the structure and in the magnetic order that r²SCAN+U+rVV10 gave. The splitting has the sign of eQVzz, for the excited level's tabulated quadrupole moment Q of −132 mb (Stone, IAEA, INDC(NDS)-0833, 2021).", "The hyperfine field rests on the calculated magnetic order, leaves out its orbital and dipolar parts, and isn't given as a value. At Sb in Pd₂MnSb it was 15% too large (Phys. Rev. C 13, OSTI 7362589).", "The isomer shift is against CaSnO₃ or SnO₂, from the density at the nucleus by a straight line that is fitted to the measured shifts of 27 sites. How well it ranks similar crystals hasn't been tested.", "Spin–orbit coupling is left out, which can move the gradients at and beside Sn. In our tests it moved some heavy elements' by next to nothing, and Bi's in Bi₂Se₃ by over half.", "The gradients are those of the magnetic state, whose order, uneven filling of the orbitals or slight distortion can give a site a gradient or an asymmetry that the structure's symmetry forbids.", "The remaining notes are on the crystal's structure and ground state.", "In our tests on five chlorides and bromides, the gap in r²SCAN with a U was up to 1.5 eV too narrow. We have tested no fluoride, whose gap may be several eV too narrow.", "r²SCAN+U+rVV10 can choose the wrong magnetic order, or give one to a crystal that really has none."], "caution": "The crystal's structure or ground state is in some doubt; see the notes after the results.", "values": {"sites": {"Sn": {"isomer_shift_mm_per_s": 3.49, "quadrupole_splitting_mm_per_s": 1.78, "Vzz_1e21_V_per_m2": -21.1, "asymmetry": 0.31, "Vzz_axis": "at 34° to its shortest bond (to F)", "contact_hyperfine_field_T": null}}}, "structure": {"cell": {"a": 9.343, "b": 11.368, "c": 5.104, "beta": 104.04}, "sites": [["Cr", "4e", 0, 0.0881, 0.25], ["Sn", "8f", 0.1514, 0.3778, 0.0975], ["F", "8f", 0.1121, 0.3264, 0.4668], ["F", "8f", 0.1288, 0.0616, 0.6109], ["F", "8f", 0.1439, 0.1913, 0.0618]], "relaxed_in": "r²SCAN+U+rVV10 (U = 1 eV on Cr)", "starting_structure": "a calculated one from the Alexandria database"}, "ground_state": {"method": "r²SCAN+U+rVV10", "program": "dft", "energy_above_hull_meV_per_atom": 127, "magnetic_order": "ferromagnetic", "kind_of_order_is_decided_in_this_method": false}, "notes_on_the_results": {"notes": ["At Sn the calculation gives a contact hyperfine field of −1.4 T, counted as positive along the crystal's net spin moment.", "By Löwdin's projections, Sn's valence shell holds 1.73 s and 1.18 p electrons, of which the p orbital along the axis of Vzz holds 0.51 electrons, and the two across it 0.34 each on average. These counts move charge from anions to cations, so they compare only between sites with like neighbours, and to about 0.03 electron. In our tests an imbalance of under 0.2 electron followed the gradient poorly. In a few test crystals an s electron was worth about +3.6 mm/s of shift, and a p electron −0.4.", "The remaining notes are on the crystal's structure and ground state.", "The crystal's relaxation moved far from the starting structure.", "The crystal's strongest bonds, judged by their lengths, formed chains before its relaxation, and now form a three-dimensional network.", "The magnetic order is undecided, since the lowest states are too close to rank with confidence.", "The gap depends on the order: in r²SCAN+U+rVV10 and on the same k-points, another state, with opposed spins and no net moment, has a gap that is 0.06 eV wider.", "The electrons with a U may settle in several states, and this is the lowest that a search found in this cell."]}, "run_times": {"this_property": ["r²SCAN+rVV10 single point (18 atoms, 36 k-points, spin-polarised): 46 s on 4 vCPUs (AMD EPYC).", "r²SCAN+rVV10 single point, 2 runs (18 atoms, 144 k-points, spin-polarised): 34 to 35 s each on 16 vCPUs (AMD EPYC).", "r²SCAN+rVV10 single point with electric field gradients (18 atoms, 144 k-points, spin-polarised): 33 s on 16 vCPUs (Intel Xeon).", "Together these used 30 vCPU-minutes."]}}